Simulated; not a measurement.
{"formula": "Nd(HF)(BF4)2F", "space_group": "P2_1/m", "property": "large polarons", "method": {"name": "r²SCAN, by Fröhlich's model and Feynman's solution of it, from the band masses, the Born charges and the vibrations at Γ", "program": "our DFT code", "known_error": "In our tests on six simple semiconductors and halides, the electrons' coupling lay within 20% of the value that follows from measurements in five (listed by Devreese, arXiv:cond-mat/0004497) and was half of it in CuCl (whose measured phonon we took from memory), and holes, edges of d or f bands and compounds of Pb, Bi or Po weren't tested; none of those tests used our PAW files with 4f in the core."}, "notes": ["With 4f held in the core, the band edges are those of the other electrons, and the real crystal may have a 4f level between them.", "Masses are in electron masses, at the polar phonons' energy from each band edge, and α is the Fröhlich coupling. The model leaves out short-range forces, which can trap a carrier whatever its α.", "Here k is in the reciprocal vectors of the cell that is given.", "The remaining notes are on the crystal's structure and ground state.", "Nd is calculated as trivalent, with its 4f electrons held in the core, so their moment and levels are left out. Its PAW file is pslibrary's, regenerated with an added f projector that was set by agreement with VASP.", "The gap in r²SCAN is usually too narrow, but the 4f levels that are left out, above all Pr's and Tb's, can really lie inside a wide gap, and make the real one narrower still."], "caution": "Some of these results are doubtful; see the notes after them.", "values": {"electron_frohlich_coupling": null, "electron_polaron_binding_meV": null, "electron_polaron_mass_m_e": null, "hole_frohlich_coupling": 17.5, "hole_polaron_binding_meV": null, "hole_polaron_mass_m_e": null, "mean_longitudinal_polar_phonon_meV": 51}, "structure": {"cell": {"a": 7.143, "b": 5.878, "c": 8.719, "beta": 112.97}, "sites": [["Nd", "2e", 0.2345, 0.25, 0.1574], ["B", "2e", 0.4219, 0.25, 0.8108], ["B", "2e", 0.739, 0.25, 0.5495], ["H", "2e", 0.9447, 0.25, 0.3616], ["F", "2a", 0, 0, 0], ["F", "2e", 0.2796, 0.25, 0.8868], ["F", "2e", 0.3298, 0.25, 0.6421], ["F", "2e", 0.5735, 0.25, 0.396], ["F", "2e", 0.9506, 0.25, 0.2532], ["F", "2e", 0.9196, 0.25, 0.524], ["F", "4f", 0.2683, 0.556, 0.3593], ["F", "4f", 0.4516, 0.5557, 0.1317]], "relaxed_in": "r²SCAN", "starting_structure": "a calculated one from the Materials Project"}, "ground_state": {"method": "r²SCAN", "program": "our DFT code", "energy_above_hull_meV_per_atom": 0, "magnetic_order_without_4f_moments": "none"}, "notes_on_the_results": {"notes": ["ε∞ is 1.99 and ε₀ is 5.45, and 1/ε∞ − 1/ε₀, as a mean over directions, is 0.318. The longitudinal polar modes that screen most lie between 22 and 149 meV. One mean stands for them only roughly.", "Electrons, at the zone-boundary point k = (0, 0, 0.5): the conductivity mass is 2.3, and α uses ⟨√m⟩² = 3.2. Summed over the polar modes, α is 10.21, and with a mean phonon of 52 meV the length √(ħ/2mω) is 4.8 Å. The polaron is bound by 721 meV, and its mass is 470. With the band's anisotropy, the coupling is taken to add to the polaron's mass as α = 11.27 would in a round band. By direction and band, the masses run from about 1.5 to 10 or more, so one mass stands for them only roughly. The polaron's binding and mass are unsure, since so strongly coupled a carrier may well trap itself and hop, which a large polaron's model doesn't describe. None of these numbers for the electrons counts as a value, since in r²SCAN another valley at the zone-boundary point k = (0.5, 0, 0), or a flat stretch of the band, lies within 0.05 eV of their edge, and the model leaves that out.", "Holes, at the zone-boundary point k = (0, 0, 0.5): the conductivity mass is 4.9, and α uses ⟨√m⟩² = 9.8. Summed over the polar modes, α is 17.50, and with a mean phonon of 52 meV the length √(ħ/2mω) is 2.7 Å. The polaron is bound by 1850 meV, and its mass is 72000. With the band's anisotropy, the coupling is taken to add to the polaron's mass as α = 29.76 would in a round band. By direction and band, the masses run from about 1.9 to 110 or more, so one mass stands for them only roughly. The polaron's binding and mass count as no value, since so strongly coupled a carrier may well trap itself and hop, which a large polaron's model doesn't describe."]}, "run_times": {"this_property": ["Our DFT code, r²SCAN DFPT Γ-point phonons, permittivity and Born charges with their ground state (28 atoms, 30 k-points): 12 min on 16 vCPUs (AMD EPYC).", "Our DFT code, r²SCAN single point with band energies (28 atoms, 30 k-points, bands at 105 k-points): 22 s on 16 vCPUs (Intel Xeon).", "Our DFT code, r²SCAN single point with band energies, 3 runs (28 atoms, 30 k-points, bands at 5 k-points): 11 to 15 s each on 4 vCPUs (AMD EPYC), summing to 38 s.", "Together these used 3.3 vCPU-hours."]}}